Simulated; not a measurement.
{"formula": "V3WCr2", "space_group": "P4/mmm", "property": "Bader charges", "method": {"name": "r²SCAN, with Bader's analysis of the density", "program": "our DFT code", "known_error": "In our tests on over 100 crystals, our DFT code's and VASP's mean charges of an element differed by 0.01 e in the median, and by about 0.3 e at most, in perchlorates, where our DFT code's match a calculation with all the electrons."}, "notes": ["Sites are numbered by element in the order of the structure's list, and are given only where an element's atoms differ by 0.05 e or more.", "A Bader charge is not an oxidation state: in a salt it's usually smaller, and in an alloy it also counts how the atoms share the space.", "Our own script averages the atoms' charges, and gives any maximum of the density on a bond between two like atoms of a non-metal or metalloid to those atoms.", "Electrons between the atoms, as in an electride, count as an atom's unless the density has a maximum there.", "The values leave out spin–orbit coupling.", "The remaining notes are on the crystal's structure and ground state.", "r²SCAN puts the magnetic metals Cr, Fe and Co too low in energy beside many of their compounds, so one that has been made can seem unstable, most of all where that element is among its competing phases.", "r²SCAN can give a metal moments that are too large, or that the real one lacks, and can choose the wrong order."], "structure": {"cell": {"a": 2.988, "c": 8.959}, "sites": [["V", "1a", 0, 0, 0], ["V", "2g", 0, 0, 0.3239], ["W", "1d", 0.5, 0.5, 0.5], ["Cr", "2h", 0.5, 0.5, 0.163]], "relaxed_in": "r²SCAN", "starting_structure": "a calculated one from the Alexandria database"}, "values": {"mean_charges_e": {"V": 0.55, "W": -0.87, "Cr": -0.39}, "charges_of_unlike_sites_e": {"V1": 0.46, "V2": 0.59}, "mean_basin_volumes_Å3": {"V": 11.1, "W": 18.8, "Cr": 14.0}}, "ground_state": {"method": "r²SCAN", "program": "our DFT code", "energy_above_hull_meV_per_atom": 42, "magnetic_order": "antiferromagnetic"}, "run_times": {"this_property": ["Our DFT code, r²SCAN single point with Bader charges (12 atoms, 576 k-points, spin-polarised): 45 s on 16 vCPUs (AMD EPYC)."]}}